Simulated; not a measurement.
{"material": "amorphous Ge₄₀Ga₁₄S₂₃Te₂₃", "family": "chalcogenide glasses", "design": {"Ge": 40, "As": 0, "Sb": 0, "Si": 0, "Ga": 14, "chalcogens": {"Te": 50, "S": 50}}, "nominal_atomic_percent": {"Ge": 40, "Ga": 14, "S": 23.0, "Te": 23.0}, "method": "A learned potential (a NEP fitted to r²SCAN-D3) cooled 16 melts of about 400 atoms from 1400 K at 0.5 K/ps in LAMMPS. The melts were cooled under 0.1 GPa, which was then released. The densities and neighbours are the potential's, at 300 K, over the 16 that stayed amorphous. The mean coordination counts an atom's neighbours, which lie within 1.18 times the sum of the covalent radii. The neighbours are counted in the same way. The rest are means over small cells, which the potential quenched faster. r²SCAN-D3 in the DFT code relaxed the atoms without spin, in a cell whose volume the potential had set, and HSE06 was run on the result. A gap lies between a cell's highest filled and lowest empty levels at Γ. The gap without tail states leaves about four orbitals per hundred atoms out of each band. The formation energy is from the elements' crystals, with no correction. The quench is many orders of magnitude faster than any real melt's, and the glass has no hydrogen or pores, so a deposited film may be denser or lighter. This composition may crystallise or unmix when it is really melted. In tests r²SCAN-D3 lowered the potential's resting cells by 20 to 75 meV/atom, so the potential's structures are approximate.", "check_against_measurements": {"summary": "This method's density was compared with 44 bulk chalcogenide glasses. It was 5% low on average and 12% low at worst, and a change between any two was off by 4.4% (root mean square). Between like glasses of one series it did no better than keeping the volume of an atom constant. The error follows the composition, for a reason that is unchecked. Ge–As–Se glasses with at most 25% Ge and at least 60% Se were 6 to 10% too light and GeS₂ 12%, while selenides with 33 to 40% Ge were within 2%, glasses with Ga within about 3%, and tellurides 0 to 5% too light. The number density is the same quantity over the known mean mass, so it has the same errors. No deposited film was compared, and nor was any gap, formation energy or coordination number.", "properties": {"density": {"bar": "met", "least_change_taken_as_resolved": "13%"}, "number density": {"bar": "met", "least_change_taken_as_resolved": "13%"}}}, "density_g_per_cm3": {"mean": 4.603, "standard_error": 0.005}, "atoms_per_nm3": {"mean": 36.696, "standard_error": 0.039}, "mean_coordination": {"mean": 3.252, "standard_error": 0.004}, "formation_energy_ev_per_atom": {"mean": -0.145, "standard_error": 0.002}, "r2scan_gap_ev": {"mean": 0.413, "standard_error": 0.059}, "r2scan_gap_without_tail_states_ev": {"mean": 1.259, "standard_error": 0.037}, "hse06_gap_ev": {"mean": 0.623, "standard_error": 0.075}, "hse06_gap_without_tail_states_ev": {"mean": 1.596, "standard_error": 0.044}, "each_glass_density_g_per_cm3": [4.595, 4.623, 4.635, 4.618, 4.587, 4.589, 4.586, 4.572, 4.627, 4.586, 4.625, 4.612, 4.597, 4.605, 4.61, 4.576], "neighbours": {"Ga": {"Ga": {"number": 0.013, "distance_angstrom": 2.566}, "Ge": {"number": 0.427, "distance_angstrom": 2.484}, "S": {"number": 2.421, "distance_angstrom": 2.326}, "Te": {"number": 1.14, "distance_angstrom": 2.656}}, "Ge": {"Ga": {"number": 0.15, "distance_angstrom": 2.484}, "Ge": {"number": 1.828, "distance_angstrom": 2.527}, "S": {"number": 0.639, "distance_angstrom": 2.361}, "Te": {"number": 1.111, "distance_angstrom": 2.736}}, "S": {"Ga": {"number": 1.474, "distance_angstrom": 2.326}, "Ge": {"number": 1.112, "distance_angstrom": 2.361}}, "Te": {"Ga": {"number": 0.694, "distance_angstrom": 2.656}, "Ge": {"number": 1.932, "distance_angstrom": 2.736}, "Te": {"number": 0.01, "distance_angstrom": 3.07}}}, "small_cells": {"asked": 6, "relaxed": 6, "with_hse06": 6, "whose_relaxation_ended_early": 0, "with_crystalline_order": 0}, "run_times": ["a learned potential's quench at 0.5 K/ps in LAMMPS, 4 melts to a run, 4 runs (400 atoms): 5,385 to 8,041 s each on 4 vCPUs (AMD EPYC, Intel Xeon).", "a learned potential's quench of 6 small cells in LAMMPS (83 atoms): 294 s on 4 vCPUs (AMD EPYC).", "r²SCAN-D3 relaxation, 6 runs (77 to 83 atoms): 162 to 381 s each on 16 vCPUs (Intel Xeon).", "r²SCAN-D3 single point, 6 runs (77 to 83 atoms): 13 to 28 s each on 16 vCPUs (Intel Xeon).", "HSE06 single point, 6 runs (77 to 83 atoms): 31 to 74 s each on 16 vCPUs (Intel Xeon)."]}